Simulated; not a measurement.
{"formula": "Cu2ZnSiTeS3", "space_group": "Cm", "property": "point defect", "of": {"defect": "Pm on Cu's site"}, "method": {"name": "r²SCAN supercell at one k-point, searched from several starting structures in PBEsol, corrected for its size, and set against HSE06's band edges, with the 4f electrons of Pm held in the core, as many as Pm³⁺ has", "program": "VASP 6.6.1, with our DFT code for the band edges and the permittivity, and pydefect 0.10.1 for the correction", "known_error": "This sort of defect wasn't checked systematically, but donors' levels deeper than 0.1 eV were 0.4 eV from measured ones on average, and anion vacancies' 0.6 eV; any level at which the 4f shell of Pm gains or loses an electron is missing, and so is any charge that needs one; formation energies were 0.5 eV off for Schottky and Frenkel pairs, nearly all in halides, and a like calculation of neutral oxygen vacancies was 0.8 eV off."}, "notes": ["Charges from +2 to 0 were calculated, in a supercell of 48 atoms whose images lie 10.1 Å apart. There, at one mean-value k-point, away from Γ, VASP relaxed eleven defect structures with PBEsol, and then, with r²SCAN, the best at each charge that the defect held. A relaxation stops, often at its first step in the second functional, once it is predicted to gain under 4 meV more in the first or 8 meV in the second, and that gain is counted. One that runs out of steps may have up to 50 meV left. The size correction (after Kumagai and Oba) uses a static permittivity of 9.5 to 10.7 by axis.", "Only the nearest neighbours are listed, so longer bonds may be left out.", "The remaining notes are on the crystal's structure and ground state.", "r²SCAN puts Cu's and Ag's filled d levels too high, so such a compound's gap is typically 0.6 to 1.1 eV too narrow, and can close."], "caution": "Some of these results are doubtful; see the notes after them.", "structure": {"cell": {"a": 7.723, "b": 7.565, "c": 6.612, "beta": 124.77}, "sites": [["Cu", "4b", 0, 0.2187, 0], ["Zn", "2a", 0.4912, 0, 0.46], ["Si", "2a", 0.9632, 0, 0.4617], ["Te", "2a", 0.3554, 0, 0.7403], ["S", "2a", 0.8618, 0, 0.7052], ["S", "4b", 0.3581, 0.2681, 0.2246]], "relaxed_in": "r²SCAN", "starting_structure": "a calculated one from the Open Quantum Materials Database"}, "values": {"host_band_gap_eV": 1.85, "stable_charges": [2, 1, 0], "further_charges_may_be_stable": true, "transition_levels": [{"charges": "+2/+1", "above_valence_band_eV": 1.06, "below_conduction_band_eV": 0.79}, {"charges": "+1/0", "above_valence_band_eV": 1.57, "below_conduction_band_eV": 0.28}], "formation_energy_with_fermi_level_at_valence_band_top_eV": {"+2": 1.63, "+1": 2.69, "0": 4.26}, "formation_energy_with_fermi_level_in_mid_gap_eV": 3.48, "growth_for_these_energies": {"favours_the_defect": "most", "chemical_potentials_from_elements_at_0_K_eV": {"Pm": -4.7, "Cu": -0.06}, "in_equilibrium_with": ["the phases into which the crystal would decompose, in its place", "solid Cu₄Si from our own calculations", "solid SiS₂ from the Materials Project", "solid ZnTe from the Materials Project", "solid Cu₃SiTe₄ from Alexandria", "solid Cu₂ZnSiS₄ from the Materials Project", "solid Pm₃CuSiS₇ (structure by analogy)"]}, "unpaired_electrons_outside_4f_shells": {"+2": 0, "+1": 1, "0": 0}, "capture_of_a_carrier": {"charge_before": 1, "captures": "hole", "zero_phonon_line_eV": 1.06, "relaxation_energy_eV": 0.24, "mean_phonon_energy_meV": 31, "huang_rhys_factor": 7.9, "classical_barrier_to_nonradiative_capture_eV": 0.68, "emission_peak_if_radiative_eV": 0.81, "emission_width_at_300_K_eV": 0.28}}, "ground_state": {"method": "r²SCAN", "program": "our DFT code", "energy_above_hull_meV_per_atom": 50, "magnetic_order": "none"}, "notes_on_the_results": {"notes": ["Aligned by the mean electrostatic potential, HSE06's valence-band top lies 0.56 eV below r²SCAN's, and its conduction-band bottom 0.11 eV above r²SCAN's, whose gap is 1.18 eV with the supercell's settings. These values leave out spin–orbit coupling, which hardly changes the ground state's gap. Unless it is said below, a deep level stays put while those edges move, so its depth changes by that edge's shift.", "At a charge of +2, it has 3 S at 2.65 Å, 1 Cu at 2.91 Å and 1 Te at 3.10 Å, where Cu had 3 S at 2.30 Å and 1 Te at 2.56 Å, and lies 0.7 Å off the site. At a charge of +1, with one unpaired electron and 41% of the atoms' spin on one Pm, it has 3 S at 2.65 to 2.71 Å, 1 Cu at 2.90 Å, 1 Zn at 3.09 Å and 1 Te at 3.14 Å, where Cu had 3 S at 2.30 Å and 1 Te at 2.56 Å, and lies 0.8 Å off the site. At a charge of 0, it has 4 S at 2.67 to 3.41 Å, 1 Cu at 2.92 Å, 1 Zn at 2.96 Å, 2 Te at 3.11 to 3.52 Å and 1 Si at 3.13 Å, where Cu had 3 S at 2.30 Å and 1 Te at 2.56 Å, and lies 0.8 Å off the site.", "These energies put the crystal 50 meV per atom above its competing phases of other formulas, so it is taken as level with them, which narrows the chemical potentials' range or fixes them.", "At a charge of +1 the defect can capture a hole from the valence-band top, which frees 1.06 eV. The atoms then move, by 2.9 amu^½ Å in mass-weighted distance, and give 0.24 eV to phonons, so the emission peaks at 0.81 eV. Of that relaxation, 0.07 eV is the correction for the cell's size, mostly for the ions' polarisation beyond it. The motion and its forces are only those within the cell. By the forces that set off that motion, the phonons' mean energy is 31 meV, and so the Huang–Rhys factor is 7.9. That makes the band 0.20 eV wide at half its height in the cold, and 0.28 eV at 300 K. The two states' parabolas cross 0.68 eV up, which is the classical barrier to capture without light. Any error in HSE06's gap passes into these energies. Stiff modes rule the phonons' mean energy, so the Huang–Rhys factor is a lower bound. This isn't the light of a transition within Pm's own d or f shells, which wasn't calculated. In our tests in GaN, this method's emission peaks were 0.15 to 0.9 eV too low.", "The 4f electrons of Pm are held in the core, so any band edge, level or trapping that they would bring is left out. No run was made at a negative charge, since the search stops where PBEsol shows no level of the defect's own for more electrons, so such a state isn't ruled out. Not every starting structure settled in the search for a distortion that traps an electron at a charge of +2, so a lower state at a charge of +1 may have been missed.", "No growth is in equilibrium with so unstable a crystal. Its own atoms' chemical potentials are on average 0.05 eV higher than those that are used, and one element's may be many times that, which would shift the formation energies, but not the levels. The supercell's shape and volume were held, and the strain around this Pm reaches its images, so the formation energies may be too high or too low."]}, "run_times": {"this_property": ["Our DFT code, r²SCAN single point (8 atoms, 60 k-points): 8 s on 4 vCPUs (AMD EPYC).", "Our DFT code, HSE06 single point with band energies (8 atoms, 100 k-points, bands at 3 k-points): 75 s on 16 vCPUs (AMD EPYC).", "Our DFT code, r²SCAN single point with band energies (8 atoms, 128 k-points, bands at 4 k-points): 14 s on 4 vCPUs (AMD EPYC).", "Our DFT code, r²SCAN DFPT Γ-point phonons, permittivity and Born charges with their ground state (8 atoms, 128 k-points, further k-points of its own for the field's response): 55 s on 16 vCPUs (AMD EPYC).", "pydefect, finite-size charge corrections, 10 runs: 2 to 3 s each on 4 vCPUs, summing to 21 s.", "Its runs, timed or not, include those on the perfect crystal, and any on an element, but not those behind its hull of competing phases."]}}